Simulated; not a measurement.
{"formula": "ZrCuAgAl", "space_group": "F-43m", "property": "Bader charges", "method": {"name": "r²SCAN, with Bader's analysis of the density", "program": "our DFT code", "known_error": "In our tests on over 100 crystals, our DFT code's and VASP's mean charges of an element differed by 0.01 e in the median, and by about 0.3 e at most, in perchlorates, where our DFT code's match a calculation with all the electrons."}, "notes": ["A Bader charge is not an oxidation state: in a salt it's usually smaller, and in an alloy it also counts how the atoms share the space.", "Our own script averages the atoms' charges, and gives any maximum of the density on a bond between two like atoms of a non-metal or metalloid to those atoms.", "Electrons between the atoms, as in an electride, count as an atom's unless the density has a maximum there."], "structure": {"cell": {"a": 6.418}, "sites": [["Zr", "4a", 0, 0, 0], ["Cu", "4c", 0.25, 0.25, 0.25], ["Ag", "4d", 0.75, 0.75, 0.75], ["Al", "4b", 0.5, 0.5, 0.5]], "relaxed_in": "r²SCAN", "starting_structure": "a calculated one from the Open Quantum Materials Database"}, "values": {"mean_charges_e": {"Zr": 1.51, "Cu": -0.95, "Ag": -1.31, "Al": 0.75}, "mean_basin_volumes_Å3": {"Zr": 14.2, "Cu": 17.6, "Ag": 21.6, "Al": 12.7}}, "ground_state": {"method": "r²SCAN", "program": "our DFT code", "energy_above_hull_meV_per_atom": 121, "magnetic_order": "none"}, "run_times": {"this_property": ["Our DFT code, r²SCAN single point with Bader charges (4 atoms, 15×15×15 k-mesh): 23 s on 4 vCPUs (Intel Xeon)."]}}